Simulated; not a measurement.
{"formula": "Hf4Co3Ir", "space_group": "R-3m", "property": "magnetocrystalline anisotropy and orbital moments", "method": {"name": "r²SCAN with spin–orbit coupling, in the projected form, by second variation, summed by tetrahedra", "program": "dft", "known_error": "On 20 ferromagnetic metals in our tests, given their measured structures and orders, it had the measured easy direction for 16 and the anisotropy constant within a factor of two for 10, but another order can reverse its sign. r²SCAN has no unique form for spins that can tilt. On 60 random magnets with small cells, in the DFT code but with smearing, older PAW data and coarser k-meshes, the spin–orbit part in its multicollinear form, which we trust less, differed from the projected form's by a median of 21%, and had the other sign for 6. In the projected form, second variation came within 10% of self-consistent runs for 56 of the 58 of those that had both."}, "notes": ["The anisotropy field is 2K/M, the magnetic hardness is √(K/μ₀M²), and the bound on the energy product is for a coercivity as large as that field.", "With so heavy an element, second variation can be a third off a self-consistent result.", "The anisotropy is for 0 K, and includes the dipolar energy. We haven't tested the orbital moments against measurements.", "An element's sites are numbered as they come in the structure.", "The remaining notes are on the crystal's structure and ground state.", "r²SCAN can give a metal moments that are too large, or that the real one lacks, and can choose the wrong order."], "structure": {"cell": {"a": 4.523, "c": 22.192}, "sites": [["Hf", "6c", 0, 0, 0.1231], ["Hf", "6c", 0, 0, 0.373], ["Co", "3a", 0, 0, 0], ["Co", "6c", 0, 0, 0.2503], ["Ir", "3b", 0, 0, 0.5]], "relaxed_in": "r²SCAN", "starting_structure": "a calculated one from the Alexandria database"}, "values": {"anisotropy_constant_MJ_per_m3": 0.19, "anisotropy_energy_meV_per_magnetic_atom": 0.051, "easy_axis": "c", "direction_is_clear_of_the_k_point_error": true, "anisotropy_field_T": 1.4, "magnetic_hardness_parameter": 1.46, "bound_on_the_energy_product_kJ_per_m3": 22, "spin_magnetisation_T": 0.33, "orbital_moments_μB": {"spins along c": {"Hf1": -0.024, "Hf2": -0.008, "Co1": 0.069, "Co2": 0.067, "Ir": 0.039}, "spins along a": {"Hf1": -0.011, "Hf2": -0.02, "Co1": 0.074, "Co2": 0.066, "Ir": 0.037}}}, "ground_state": {"method": "r²SCAN", "program": "dft", "energy_above_hull_meV_per_atom": 0, "magnetic_order": "ferromagnetic"}, "notes_on_the_results": {"notes": ["Spin–orbit coupling is added to the collinear state by second variation. In r²SCAN the spin moments within atomic spheres are Hf1 −0.08, Hf2 −0.12, Co1 1.55, Co2 1.56, Ir 0.23 μB.", "The easy axis is c. Spins at right angles to it, along a, cost 0.051 meV per magnetic atom more, so K = 0.187 MJ/m³, to within about 0.071 from the k-points and how they are summed.", "In meV per magnetic atom, the energy along a less that along c is made of +0.058 from spin–orbit coupling in second variation with smearing, −0.007 from removing the smearing and −0.001 from the dipolar fields between the atoms (without a sample's shape). Half the change in each element's spin–orbit energy is Hf −0.020, Co −0.016, Ir +0.096. That splits what two elements cause together equally between them, and would add up to the first part if second order were exact.", "Orbital moments are means over a site's atoms, projected on orthogonalised (Löwdin) atomic orbitals, in second variation, and positive where parallel to the atom's spin.", "The dipolar part is summed over the spin density of the run without spin–orbit coupling. It leaves out each atom's field on itself, taking an atom to be all the points that lie nearest to it. With touching spheres as the atoms, it would be +0.000 meV per magnetic atom, in place of −0.001.", "In its projected form, r²SCAN sees the spin density only along the direction that is being tested, so a tilt of the spins away from that direction has no exchange field.", "The finest k-mesh has 6,912 points. The directions' energies are summed on it by tetrahedra, which have no smearing but converge more slowly with the k-mesh. The density, the spin and orbital moments and the elements' shares have a Gaussian smearing of 0.1 eV. The PAW data and the cutoff, of 627 eV, are the defaults of the DFT code."]}, "run_times": {"this_property": ["r²SCAN single point (8 atoms, 256 k-points, spin-polarised): 30 s on 4 vCPUs (Intel Xeon).", "NumPy and SciPy, dipolar sum over the spin density: 6 s on 4 vCPUs (Intel Xeon).", "r²SCAN single point with force-theorem magnetic anisotropy, continued from the converged state, 2 runs (8 atoms, 256 k-points, spin-polarised): 3.5 min (2,048-point k-mesh for the non-self-consistent bands) and 9.6 min (6,912-point k-mesh for the non-self-consistent bands) on 4 vCPUs (Intel Xeon).", "Together these used 55 vCPU-minutes."]}}